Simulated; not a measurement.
{"property": "binding of a point defect to a dislocation", "host": "ZnO", "host_structure": "wurtzite", "dislocation": "threading mixed (a+c) dislocation", "burgers_vector": "1/3⟨11-23⟩, 6.13 Å long", "line": "[0001]", "glide_plane": "{1-100}", "form": "a bonding from a further search", "defect": "S in place of O", "series": ["Substitutes for O, and its vacancy, at the threading mixed (a+c) dislocation in ZnO, by defect", "S in place of O at the dislocations of ZnO, by dislocation"], "definition": "The defect's energy in the perfect crystal less that at its best place found at the core, each over the same cell without it, so that a positive value means attraction. The defect is defined by the atoms added and removed, and may take any shape. The main value has the Fermi level at the middle of each method's own gap, and on each side the charge that HSE06 makes stable there, among those found. The cores' own bands keep their filling.", "cell": "A periodic cell of 672 atoms, 10.4 Å long along the line, has two straight dislocations of opposite sign. Each lies 17 Å from the nearest other, and the cell was strained to cancel its mean stress, except along the line. One dislocation takes the defect.", "method": "Plane-wave PAW DFT in our DFT code, at 0 K, with no vibrations or spin–orbit coupling. Every run has a cutoff of 330 eV (the middle of its fade, and below the program's default for many elements) and Gaussian smearing of 0.01 eV. r²SCAN relaxed the structures, at its own lattice. The values in HSE06 and a dielectric-dependent r²SCAN hybrid (23.0% exact exchange, which is 1/ε∞ in r²SCAN) are single points on those. Each supercell's energy follows our DFT code's search for lower electronic states, magnetic ones included. The reference is a perfect supercell of 672 atoms with the same length along the line. Forces are under 0.02 eV/Å, at the k-point (¼, ¼, ¼). Charged cells have Kumagai and Oba's correction, with r²SCAN's static permittivity (a mean of 9.1), and the two cells are aligned by the potential at the atoms farthest from the cores. A charge counts only where our own test finds its carriers bound to the defect, and not spread through the cell or along a core. A carrier that only a hybrid's own relaxation would trap is missed.", "search": "At the core the learned potential PET-MAD made 64 relaxations, from unlike sites and from random leaps. At each charge of the main search another learned potential relaxed 44 starts. DFT relaxed 11 structures: the lowest of those and some sites picked for their strain or bonding, and at other charges its own lowest and some with a bond opened. The perfect crystal was searched likewise, with 3 in DFT.", "known_errors": "This kind of calculation missed its small check against measurements. In Si, r²SCAN binds neutral O 44% and neutral B 90% more strongly than measured, and neutral Au 53% more weakly, though measurements average over sites. A weaker check of sites, mostly against images of nitride alloys, passed with 9 of 10: in eight cases in GaN, AlN and diamond (four from one experiment) r²SCAN puts the solute on the observed side of the core, as its size alone would, and in GaN it picks the dislocation that gathers more Al, but not the one that gathers more Mg. Binding energies in other hosts, and the charge levels, are unchecked. In 15 repeats, a cell with 1.8 times the atoms changed r²SCAN's binding by 0.025 eV (3%) on average, and by up to 0.08 eV (20%) for a charged dopant in GaAs. In 5, a longer line changed it by 0.016 eV (1%) on average. In 29 random cases, two searches from different seeds, one twice as wide and neither with exchanges of atoms, gave main values within 0.05 eV in 25. For a vacancy and an interstitial in SiC they differed by 0.6 and 0.7 eV (19 and 66%). In 6 cases the energy at some charge differed by over 0.1 eV, so the other charges and the levels are less sure. On 67 bindings in 14 semiconductors, r²SCAN in VASP differed by 0.024 eV (2%) on average, and at most by 0.18 eV (43%), for Cu in InP. That leaves out five in which VASP ended in another spin state, and those in which it gave no value. In 58 tests of r²SCAN, PBEsol and RPBE on small cells, these settings gave forces within 0.5% of those at 600 eV with the default cores.", "charge": {"at_the_core": 0, "in_the_perfect_crystal": 0}, "binding_energy_eV": {"r²SCAN": 0.83, "HSE06": 0.91, "dielectric-dependent r²SCAN hybrid": 0.96}, "agreement": "All find attraction. They span 0.13 eV, or 14% of their mean size.", "by_charge": {"+2": {"r²SCAN at the core": "1 O at 1.68 Å, 0.0 μB", "r²SCAN in the perfect crystal": "leaves holes in a band"}, "0": {"r²SCAN at the core": "4 Zn at 2.29–2.33 Å, 0.0 μB", "r²SCAN in the perfect crystal": "4 Zn at 2.24–2.26 Å, 0.0 μB", "binding_eV": {"r²SCAN": 0.83, "HSE06": 0.91}}, "−2": {"r²SCAN at the core": "leaves electrons in a band", "r²SCAN in the perfect crystal": "leaves electrons in a band"}}, "charge_levels": {"about": "Transitions between the charges that count, in eV above the perfect crystal's valence edge, so with no shallow, hydrogen-like ones. HSE06 has only the charges that r²SCAN makes stable, or nearly so, in or near its gap, at the core or in the crystal. The core's are given only within the window in which the clean core stays neutral, as judged by the clean array's bands and by opening or forming a bond to trap two carriers, with like trials of one. Here it's narrowed by a deeper trap, which separate runs found by relaxing a guest's charged form without the guest.", "r²SCAN": {"crystal's_gap": 1.26, "in_the_perfect_crystal": "none found", "window": [0.11, 1.19], "at_the_core": "none found", "binding_eV_with_the_Fermi_level_at_the_window's_ends": [0.83, 0.83]}, "HSE06": {"crystal's_gap": 2.54, "in_the_perfect_crystal": "none found", "window": [0.33, 2.45], "at_the_core": {"+2/0": 1.02}, "binding_eV_with_the_Fermi_level_at_the_window's_ends": [2.29, 0.91]}}, "by_place": {"about": "r²SCAN's binding at each unlike place that it relaxed, with the charge 0 there and in the perfect crystal.", "columns": ["x from the core's middle (Å)", "y", "the clean site's volume (% over the crystal's)", "nearest atoms", "binding (eV)"], "rows": [[0.6, -4.9, 7.8, "4 Zn at 2.29–2.33 Å", 0.83], [-1.0, -4.3, 4.8, "4 Zn at 2.28–2.34 Å", 0.56], [1.4, 1.0, -4.2, "5 Zn at 2.28–2.46 Å", 0.18], [8.5, -9.9, 0.1, "4 Zn at 2.24–2.26 Å", 0.02, "between the dislocations"], [-0.6, -1.3, -1.2, "4 Zn at 2.20–2.47 Å", -0.28], [-1.1, 4.0, -6.7, "4 Zn at 2.25–2.29 Å", -0.3]]}, "structures_in_r²SCAN": {"about": "Of the main states. Atoms are given in Å from the guest, with z along the line, and at the core y normal to {1-100}. The crystal's nearest neighbours are 1.97 Å apart. A Löwdin charge depends on its basis, and suits only a comparison of the two places.", "clean_core": {"period_ang": 5.21, "in_5.21_ang_of_line": {"rings_of_3_4_5_or_7_atoms": {"4": 2}, "atoms_without_their_four_usual_neighbours": {"Zn bonded to 3 O": 1, "Zn bonded to 5 O": 1}}, "shortest_and_longest_bonds_ang": {"Zn–O": [1.88, 2.33]}, "least_and_greatest_bond_angle_deg": [82, 165]}, "at_the_core": {"ang_from_the_core's_middle": 5.0, "side": "away from the extra half-plane (stretched)", "clean_site's_Voronoi_volume_percent_over_the_crystal's": 7.8, "clean_site's_neighbours": {"Zn": 4}, "electron's_potential_energy_at_the_clean_site_over_the_far_atoms'_eV": -0.03, "nearest_atoms": "4 Zn at 2.29–2.33 Å", "ang_off_its_site": 0.1, "host_atoms_that_moved_over_0.3_bonds": 0, "Lowdin_charge_e": -1.08, "moment_added_to_the_cell_muB": 0.0, "atoms": ["S 0.00 0.00 0.00", "Zn -2.10 0.89 0.16", "Zn -0.15 -2.20 0.65", "Zn -0.19 -0.05 -2.31", "Zn 1.87 0.80 1.14", "O -1.88 0.70 2.20", "O 1.69 0.78 -2.33", "Zn -0.17 -0.07 3.11", "O -0.09 -2.04 2.64", "O -0.09 -2.02 -2.70", "O 3.36 -0.25 0.43", "Zn 2.06 2.45 -1.23", "O 1.53 -3.12 0.14", "O -1.70 -3.09 -0.19", "O 2.15 2.69 0.79"]}, "in_the_perfect_crystal": {"nearest_atoms": "4 Zn at 2.24–2.26 Å", "ang_off_its_site": 0.02, "host_atoms_that_moved_over_0.3_bonds": 0, "Lowdin_charge_e": -1.12, "moment_added_to_the_cell_muB": 0.0, "relaxation_volume_from_the_cell's_pressure_ang3": 11.7, "atoms": ["S 0.00 0.00 0.00", "Zn -1.84 1.06 0.73", "Zn 0.00 -2.12 0.73", "Zn 1.84 1.06 0.73", "Zn 0.00 0.00 -2.26", "Zn 0.00 0.00 3.18", "O 1.66 0.96 -2.69", "O -1.66 0.96 -2.69", "O 0.00 -1.92 -2.69", "O 1.67 0.96 2.69", "O -1.67 0.96 2.69", "O 0.00 -1.93 2.69", "O -1.67 2.88 0.01", "O -3.33 0.01 0.01", "O 3.33 0.01 0.01", "O 1.67 2.88 0.01", "O 1.65 -2.89 0.01", "O -1.65 -2.89 0.01"]}}, "run_times": ["r²SCAN relaxation of the host alone in the dipole's cell, with a search for lower electronic states, in our DFT code (672 atoms): 1,126 s on 32 vCPUs (AMD EPYC).", "a search of a defect's sites and shapes, with the learned potential PET-MAD, 2 runs (672 atoms): 281 to 368 s each on 16 vCPUs (AMD EPYC).", "r²SCAN relaxation of the defect in the dipole's cell, with a search for lower electronic states, in our DFT code, 11 runs (672 atoms): 37 to 194 s each on one H100.", "relaxations with a learned potential, and not DFT, 6 runs (672 atoms): 3 to 16 s each on one shared H100.", "r²SCAN relaxation of the host after the guest has left, in the dipole's cell, with a search for lower electronic states, in our DFT code, 2 runs (672 atoms): 54 s each on one H100.", "HSE06 single point of the defect in the dipole's cell, with a search for lower electronic states, in our DFT code, 2 runs (672 atoms): 97 to 125 s each on one H100.", "HSE06 single point of the host alone in the dipole's cell, with a search for lower electronic states, in our DFT code (672 atoms): 87 s on one H100.", "r²SCAN relaxation of carriers that the clean core traps, in the dipole's cell, with a search for lower electronic states, in our DFT code, 6 runs (672 atoms): 1,038 to 6,710 s each on 32 vCPUs (AMD EPYC, Intel Xeon).", "dielectric-dependent r²SCAN hybrid single point of the defect in the dipole's cell, with a search for lower electronic states, in our DFT code (672 atoms): 123 s on one H100.", "dielectric-dependent r²SCAN hybrid single point of the host alone in the dipole's cell, with a search for lower electronic states, in our DFT code (672 atoms): 110 s on one H100.", "r²SCAN relaxation of the host alone in the perfect supercell, with a search for lower electronic states, in our DFT code (672 atoms): 620 s on 32 vCPUs (AMD EPYC).", "r²SCAN relaxation of the defect in the perfect supercell, with a search for lower electronic states, in our DFT code, 3 runs (672 atoms): 36 to 52 s each on one H100.", "HSE06 single point of the defect in the perfect supercell, with a search for lower electronic states, in our DFT code (672 atoms): 93 s on one H100.", "HSE06 single point of the host alone in the perfect supercell, with a search for lower electronic states, in our DFT code (672 atoms): 86 s on one H200.", "dielectric-dependent r²SCAN hybrid single point of the defect in the perfect supercell, with a search for lower electronic states, in our DFT code (672 atoms): 119 s on one H100.", "dielectric-dependent r²SCAN hybrid single point of the host alone in the perfect supercell, with a search for lower electronic states, in our DFT code (672 atoms): 106 s on one H200."]}